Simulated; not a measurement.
{"series": "Guests in Nb₂N, on the Nb site", "what_changes": "the guest", "about": "These values are gathered from the members' own records, and the series may have further members that aren't given here. A pair of members is compared in the methods that have both. The methods disagree on it if two put it in opposite orders, each by more than any stated margin, and it's otherwise too close to tell if one is within that margin. Signs are counted likewise. A percentage is null where the mean size is within the margin. Agreement between methods doesn't show that they're right.", "quantities": [{"quantity": "the solution energy from the guest's element, with the replaced atom going to its own pure element, in eV", "methods_and_checks": ["Calculated in the DFT code at 0 K, at r²SCAN's structures, which began from a learned potential's search. The other methods are single points. These solution energies haven't been checked against measurements."], "members": [{"member": "Li", "r²SCAN": 1.18, "PBEsol": 1.32, "RPBE": 1.07, "optB86b-vdW": 1.26}, {"member": "Be", "r²SCAN": 2.41, "PBEsol": 2.41, "RPBE": 2.19, "optB86b-vdW": 2.38}, {"member": "Na", "r²SCAN": 2.5, "PBEsol": 2.8, "RPBE": 2.61, "optB86b-vdW": 2.64}, {"member": "Mg", "r²SCAN": 1.14, "PBEsol": 1.28, "RPBE": 1.14, "optB86b-vdW": 1.21}, {"member": "Al", "r²SCAN": 1.31, "PBEsol": 1.31, "RPBE": 1.23, "optB86b-vdW": 1.3}, {"member": "Si", "r²SCAN": 2.81, "PBEsol": 2.51, "RPBE": 2.53, "optB86b-vdW": 2.64}, {"member": "K", "r²SCAN": 5.28, "PBEsol": 5.34, "RPBE": 5.44, "optB86b-vdW": 5.1}, {"member": "Ca", "r²SCAN": 1.55, "PBEsol": 1.6, "RPBE": 1.68, "optB86b-vdW": 1.44}, {"member": "Sc", "r²SCAN": -0.74, "PBEsol": -0.64, "RPBE": -0.59, "optB86b-vdW": -0.7}, {"member": "Ti", "r²SCAN": -0.77, "PBEsol": -0.73, "RPBE": -0.68, "optB86b-vdW": -0.73}, {"member": "V", "r²SCAN": 0.33, "PBEsol": 0.31, "RPBE": 0.28, "optB86b-vdW": 0.31}, {"member": "Cr", "r²SCAN": 1.48, "PBEsol": 1.55, "RPBE": 1.39, "optB86b-vdW": 1.51}, {"member": "Mn", "r²SCAN": 1.3, "PBEsol": 1.8, "RPBE": 1.45, "optB86b-vdW": 1.68}, {"member": "Co", "r²SCAN": 2.4, "PBEsol": 2.49, "RPBE": 2.28, "optB86b-vdW": 2.42}, {"member": "Ni", "r²SCAN": 2.44, "PBEsol": 2.4, "RPBE": 2.18, "optB86b-vdW": 2.34}, {"member": "Cu", "r²SCAN": 2.63, "PBEsol": 2.71, "RPBE": 2.45, "optB86b-vdW": 2.62}, {"member": "Zn", "r²SCAN": 2.27, "PBEsol": 2.37, "RPBE": 2.18, "optB86b-vdW": 2.32}, {"member": "Ga", "r²SCAN": 2.3, "PBEsol": 2.27, "RPBE": 2.17, "optB86b-vdW": 2.28}, {"member": "Ge", "r²SCAN": 3.12, "PBEsol": 2.86, "RPBE": 2.82, "optB86b-vdW": 2.9}, {"member": "Y", "r²SCAN": 0.48, "PBEsol": 0.54, "RPBE": 0.55, "optB86b-vdW": 0.44}, {"member": "Zr", "r²SCAN": -0.57, "PBEsol": -0.53, "RPBE": -0.51, "optB86b-vdW": -0.55}, {"member": "Mo", "r²SCAN": 1.1, "PBEsol": 0.99, "RPBE": 0.99, "optB86b-vdW": 0.99}, {"member": "Ru", "r²SCAN": 2.16, "PBEsol": 2.14, "RPBE": 2.02, "optB86b-vdW": 2.1}, {"member": "Rh", "r²SCAN": 2.16, "PBEsol": 2.19, "RPBE": 2.01, "optB86b-vdW": 2.13}, {"member": "Pd", "r²SCAN": 2.34, "PBEsol": 2.4, "RPBE": 2.2, "optB86b-vdW": 2.32}, {"member": "Ag", "r²SCAN": 3.29, "PBEsol": 3.32, "RPBE": 3.18, "optB86b-vdW": 3.26}, {"member": "Cd", "r²SCAN": 3.08, "PBEsol": 3.18, "RPBE": 3.1, "optB86b-vdW": 3.13}, {"member": "In", "r²SCAN": 2.87, "PBEsol": 2.99, "RPBE": 2.98, "optB86b-vdW": 3.01}, {"member": "Sn", "r²SCAN": 3.15, "PBEsol": 3.13, "RPBE": 3.08, "optB86b-vdW": 3.16}, {"member": "Sb", "r²SCAN": 3.9, "PBEsol": 3.69, "RPBE": 3.68, "optB86b-vdW": 3.76}, {"member": "La", "r²SCAN": 2.77, "PBEsol": 2.71, "RPBE": 2.61, "optB86b-vdW": 2.59}, {"member": "Hf", "r²SCAN": -0.64, "PBEsol": -0.57, "RPBE": -0.52, "optB86b-vdW": -0.58}, {"member": "Ta", "r²SCAN": 0.01, "PBEsol": 0.0, "RPBE": 0.02, "optB86b-vdW": 0.01}, {"member": "W", "r²SCAN": 1.38, "PBEsol": 1.21, "RPBE": 1.24, "optB86b-vdW": 1.22}, {"member": "Re", "r²SCAN": 1.97, "PBEsol": 1.87, "RPBE": 1.86, "optB86b-vdW": 1.85}, {"member": "Os", "r²SCAN": 2.7, "PBEsol": 2.64, "RPBE": 2.56, "optB86b-vdW": 2.59}, {"member": "Ir", "r²SCAN": 2.7, "PBEsol": 2.73, "RPBE": 2.54, "optB86b-vdW": 2.64}, {"member": "Pt", "r²SCAN": 2.4, "PBEsol": 2.52, "RPBE": 2.26, "optB86b-vdW": 2.39}, {"member": "Au", "r²SCAN": 3.25, "PBEsol": 3.28, "RPBE": 3.09, "optB86b-vdW": 3.19}, {"member": "Bi", "r²SCAN": 4.9, "PBEsol": 4.69, "RPBE": 4.66, "optB86b-vdW": 4.69}], "agreement": {"margin": 0.05, "PBEsol against r²SCAN": {"on_each_member's_sign": {"agree": 39, "disagree": 0, "too_close_to_tell": 1}, "on_each_pair's_order": {"agree": 731, "disagree": 16, "too_close_to_tell": 33}, "mean_difference": 0.0185, "mean_absolute_difference_as_percent_of_the_mean_size": 4.6, "mean_absolute_difference_in_changes_between_members_as_percent_of_their_mean_size": 9.5}, "RPBE against r²SCAN": {"on_each_member's_sign": {"agree": 39, "disagree": 0, "too_close_to_tell": 1}, "on_each_pair's_order": {"agree": 739, "disagree": 6, "too_close_to_tell": 35}, "mean_difference": -0.073, "mean_absolute_difference_as_percent_of_the_mean_size": 6.2, "mean_absolute_difference_in_changes_between_members_as_percent_of_their_mean_size": 9.5}, "optB86b-vdW against r²SCAN": {"on_each_member's_sign": {"agree": 39, "disagree": 0, "too_close_to_tell": 1}, "on_each_pair's_order": {"agree": 734, "disagree": 6, "too_close_to_tell": 40}, "mean_difference": -0.027, "mean_absolute_difference_as_percent_of_the_mean_size": 3.9, "mean_absolute_difference_in_changes_between_members_as_percent_of_their_mean_size": 7.7}}}, {"quantity": "the migration barrier of the guest and a vacancy as a pair, along the easiest direction, in eV", "methods_and_checks": ["Calculated in the DFT code at 0 K, at r²SCAN's structures, which began from a learned potential's search. The other methods are single points. In compounds, activation energies were on average 51% off the measured ones, and 9 of 10 were too high. That misses our mark for the values."], "members": [{"member": "Li", "r²SCAN": 3.16, "PBEsol": 3.14, "RPBE": 3.01, "optB86b-vdW": 3.03}, {"member": "Be", "r²SCAN": 2.65, "PBEsol": 2.62, "RPBE": 2.46, "optB86b-vdW": 2.51}, {"member": "Na", "r²SCAN": 3.61, "PBEsol": 3.69, "RPBE": 3.45, "optB86b-vdW": 3.55}, {"member": "Mg", "r²SCAN": 3.26, "PBEsol": 3.34, "RPBE": 3.11, "optB86b-vdW": 3.21}, {"member": "Al", "r²SCAN": 3.04, "PBEsol": 3.07, "RPBE": 2.9, "optB86b-vdW": 2.98}, {"member": "Si", "r²SCAN": 3.27, "PBEsol": 3.13, "RPBE": 3.01, "optB86b-vdW": 3.12}, {"member": "K", "r²SCAN": 4.61, "PBEsol": 4.59, "RPBE": 4.34, "optB86b-vdW": 4.49}, {"member": "Ca", "r²SCAN": 3.55, "PBEsol": 3.62, "RPBE": 3.39, "optB86b-vdW": 3.46}, {"member": "Sc", "r²SCAN": 3.17, "PBEsol": 3.22, "RPBE": 3.01, "optB86b-vdW": 3.11}, {"member": "Ti", "r²SCAN": 3.12, "PBEsol": 3.17, "RPBE": 2.99, "optB86b-vdW": 3.06}, {"member": "V", "r²SCAN": 2.97, "PBEsol": 3.04, "RPBE": 2.88, "optB86b-vdW": 2.94}, {"member": "Cr", "r²SCAN": 2.8, "PBEsol": 3.17, "RPBE": 2.67, "optB86b-vdW": 2.96}, {"member": "Mn", "r²SCAN": 2.99, "PBEsol": 2.65, "RPBE": 2.67, "optB86b-vdW": 2.61}, {"member": "Co", "note": "Its own record lists a doubt.", "r²SCAN": 2.78, "PBEsol": 2.82, "RPBE": 2.67, "optB86b-vdW": 2.72}, {"member": "Ni", "r²SCAN": 2.95, "PBEsol": 2.97, "RPBE": 2.83, "optB86b-vdW": 2.87}, {"member": "Cu", "r²SCAN": 2.8, "PBEsol": 2.9, "RPBE": 2.69, "optB86b-vdW": 2.75}, {"member": "Zn", "r²SCAN": 3.07, "PBEsol": 3.1, "RPBE": 2.93, "optB86b-vdW": 3.03}, {"member": "Ga", "r²SCAN": 3.2, "PBEsol": 3.17, "RPBE": 3.04, "optB86b-vdW": 3.13}, {"member": "Ge", "r²SCAN": 3.27, "PBEsol": 3.31, "RPBE": 3.12, "optB86b-vdW": 3.18}, {"member": "Y", "r²SCAN": 3.4, "PBEsol": 3.44, "RPBE": 3.24, "optB86b-vdW": 3.34}, {"member": "Zr", "r²SCAN": 3.11, "PBEsol": 3.19, "RPBE": 2.99, "optB86b-vdW": 3.08}, {"member": "Nb (the host's own)", "r²SCAN": 3.12, "PBEsol": 3.21, "RPBE": 3.0, "optB86b-vdW": 3.09}, {"member": "Mo", "note": "Its own record lists a doubt.", "r²SCAN": 3.23, "PBEsol": 3.37, "RPBE": 3.11, "optB86b-vdW": 3.22}, {"member": "Ru", "note": "Its own record lists a doubt.", "r²SCAN": 2.9, "PBEsol": 3.2, "RPBE": 2.83, "optB86b-vdW": 2.99}, {"member": "Rh", "r²SCAN": 2.99, "PBEsol": 3.05, "RPBE": 2.85, "optB86b-vdW": 2.94}, {"member": "Pd", "r²SCAN": 3.11, "PBEsol": 3.12, "RPBE": 2.98, "optB86b-vdW": 3.04}, {"member": "Ag", "r²SCAN": 3.37, "PBEsol": 3.38, "RPBE": 3.21, "optB86b-vdW": 3.3}, {"member": "Cd", "r²SCAN": 3.4, "PBEsol": 3.44, "RPBE": 3.26, "optB86b-vdW": 3.35}, {"member": "In", "note": "Its own record lists a doubt.", "r²SCAN": 3.55, "PBEsol": 3.66, "RPBE": 3.38, "optB86b-vdW": 3.55}, {"member": "Sn", "note": "Its own record lists a doubt.", "r²SCAN": 3.52, "PBEsol": 3.56, "RPBE": 3.36, "optB86b-vdW": 3.51}, {"member": "Sb", "note": "Its own record lists a doubt.", "r²SCAN": 3.59, "PBEsol": 3.6, "RPBE": 3.41, "optB86b-vdW": 3.54}, {"member": "La", "r²SCAN": 3.93, "PBEsol": 4.01, "RPBE": 3.65, "optB86b-vdW": 3.89}, {"member": "Hf", "r²SCAN": 3.14, "PBEsol": 3.2, "RPBE": 3.0, "optB86b-vdW": 3.09}, {"member": "Ta", "r²SCAN": 3.46, "PBEsol": 3.5, "RPBE": 3.3, "optB86b-vdW": 3.38}, {"member": "W", "r²SCAN": 3.62, "PBEsol": 3.76, "RPBE": 3.45, "optB86b-vdW": 3.59}, {"member": "Re", "r²SCAN": 3.15, "PBEsol": 3.4, "RPBE": 3.0, "optB86b-vdW": 3.19}, {"member": "Os", "r²SCAN": 3.06, "PBEsol": 3.25, "RPBE": 2.95, "optB86b-vdW": 3.1}, {"member": "Ir", "r²SCAN": 2.93, "PBEsol": 3.01, "RPBE": 2.77, "optB86b-vdW": 2.9}, {"member": "Pt", "r²SCAN": 3.12, "PBEsol": 3.06, "RPBE": 2.95, "optB86b-vdW": 3.02}, {"member": "Au", "r²SCAN": 3.5, "PBEsol": 3.48, "RPBE": 3.32, "optB86b-vdW": 3.43}, {"member": "Bi", "note": "Its own record lists a doubt.", "r²SCAN": 4.26, "PBEsol": 4.3, "RPBE": 4.01, "optB86b-vdW": 4.17}], "agreement": {"margin": 0.05, "PBEsol against r²SCAN": {"on_each_member's_sign": {"agree": 41, "disagree": 0}, "on_each_pair's_order": {"agree": 653, "disagree": 32, "too_close_to_tell": 135}, "mean_difference": 0.0532, "mean_absolute_difference_as_percent_of_the_mean_size": 2.6, "mean_absolute_difference_in_changes_between_members_as_percent_of_their_mean_size": 27.0}, "RPBE against r²SCAN": {"on_each_member's_sign": {"agree": 41, "disagree": 0}, "on_each_pair's_order": {"agree": 704, "disagree": 2, "too_close_to_tell": 114}, "mean_difference": -0.16, "mean_absolute_difference_as_percent_of_the_mean_size": 4.9, "mean_absolute_difference_in_changes_between_members_as_percent_of_their_mean_size": 12.9}, "optB86b-vdW against r²SCAN": {"on_each_member's_sign": {"agree": 41, "disagree": 0}, "on_each_pair's_order": {"agree": 685, "disagree": 10, "too_close_to_tell": 125}, "mean_difference": -0.0563, "mean_absolute_difference_as_percent_of_the_mean_size": 2.2, "mean_absolute_difference_in_changes_between_members_as_percent_of_their_mean_size": 17.9}}}, {"quantity": "the activation energy at a fixed concentration of vacancies, in eV", "methods_and_checks": ["Calculated in the DFT code at 0 K, at r²SCAN's structures, which began from a learned potential's search. The other methods are single points. In compounds, activation energies were on average 51% off the measured ones, and 9 of 10 were too high. That misses our mark for the values."], "members": [{"member": "Li", "r²SCAN": 2.85, "PBEsol": 2.82, "RPBE": 2.71, "optB86b-vdW": 2.72}, {"member": "Be", "r²SCAN": 2.33, "PBEsol": 2.32, "RPBE": 2.21, "optB86b-vdW": 2.21}, {"member": "Na", "r²SCAN": 3.22, "PBEsol": 3.28, "RPBE": 3.05, "optB86b-vdW": 3.16}, {"member": "Mg", "r²SCAN": 3.2, "PBEsol": 3.24, "RPBE": 3.04, "optB86b-vdW": 3.13}, {"member": "Al", "r²SCAN": 2.96, "PBEsol": 3.0, "RPBE": 2.83, "optB86b-vdW": 2.88}, {"member": "Si", "r²SCAN": 2.31, "PBEsol": 2.36, "RPBE": 2.18, "optB86b-vdW": 2.26}, {"member": "K", "r²SCAN": 2.95, "PBEsol": 3.0, "RPBE": 2.79, "optB86b-vdW": 2.91}, {"member": "Ca", "r²SCAN": 3.23, "PBEsol": 3.27, "RPBE": 3.06, "optB86b-vdW": 3.14}, {"member": "Sc", "r²SCAN": 3.2, "PBEsol": 3.25, "RPBE": 3.04, "optB86b-vdW": 3.14}, {"member": "Ti", "r²SCAN": 3.13, "PBEsol": 3.18, "RPBE": 3.01, "optB86b-vdW": 3.07}, {"member": "V", "r²SCAN": 2.83, "PBEsol": 2.9, "RPBE": 2.74, "optB86b-vdW": 2.8}, {"member": "Cr", "r²SCAN": 2.55, "PBEsol": 2.87, "RPBE": 2.39, "optB86b-vdW": 2.67}, {"member": "Mn", "r²SCAN": 2.84, "PBEsol": 2.34, "RPBE": 2.44, "optB86b-vdW": 2.33}, {"member": "Co", "note": "Its own record lists a doubt.", "r²SCAN": 2.45, "PBEsol": 2.33, "RPBE": 2.24, "optB86b-vdW": 2.25}, {"member": "Ni", "r²SCAN": 2.55, "PBEsol": 2.56, "RPBE": 2.46, "optB86b-vdW": 2.49}, {"member": "Cu", "r²SCAN": 2.66, "PBEsol": 2.71, "RPBE": 2.54, "optB86b-vdW": 2.58}, {"member": "Zn", "r²SCAN": 2.93, "PBEsol": 2.94, "RPBE": 2.78, "optB86b-vdW": 2.86}, {"member": "Ga", "r²SCAN": 2.73, "PBEsol": 2.81, "RPBE": 2.61, "optB86b-vdW": 2.71}, {"member": "Ge", "r²SCAN": 2.37, "PBEsol": 2.56, "RPBE": 2.34, "optB86b-vdW": 2.39}, {"member": "Y", "r²SCAN": 3.28, "PBEsol": 3.28, "RPBE": 3.11, "optB86b-vdW": 3.2}, {"member": "Zr", "r²SCAN": 3.1, "PBEsol": 3.17, "RPBE": 2.97, "optB86b-vdW": 3.06}, {"member": "Mo", "note": "Its own record lists a doubt.", "r²SCAN": 3.04, "PBEsol": 3.19, "RPBE": 2.92, "optB86b-vdW": 3.04}, {"member": "Ru", "note": "Its own record lists a doubt.", "r²SCAN": 2.37, "PBEsol": 2.67, "RPBE": 2.31, "optB86b-vdW": 2.47}, {"member": "Rh", "r²SCAN": 2.5, "PBEsol": 2.53, "RPBE": 2.38, "optB86b-vdW": 2.45}, {"member": "Pd", "r²SCAN": 2.88, "PBEsol": 2.83, "RPBE": 2.73, "optB86b-vdW": 2.77}, {"member": "Ag", "r²SCAN": 3.04, "PBEsol": 3.04, "RPBE": 2.87, "optB86b-vdW": 2.95}, {"member": "Cd", "r²SCAN": 3.06, "PBEsol": 3.07, "RPBE": 2.9, "optB86b-vdW": 2.97}, {"member": "In", "note": "Its own record lists a doubt.", "r²SCAN": 2.79, "PBEsol": 2.81, "RPBE": 2.66, "optB86b-vdW": 2.69}, {"member": "Sn", "note": "Its own record lists a doubt.", "r²SCAN": 2.86, "PBEsol": 2.93, "RPBE": 2.72, "optB86b-vdW": 2.8}, {"member": "Sb", "note": "Its own record lists a doubt.", "r²SCAN": 1.67, "PBEsol": 1.81, "RPBE": 1.75, "optB86b-vdW": 1.69}, {"member": "La", "r²SCAN": 2.76, "PBEsol": 2.83, "RPBE": 2.69, "optB86b-vdW": 2.73}, {"member": "Hf", "r²SCAN": 3.13, "PBEsol": 3.19, "RPBE": 2.99, "optB86b-vdW": 3.08}, {"member": "Ta", "r²SCAN": 3.44, "PBEsol": 3.47, "RPBE": 3.27, "optB86b-vdW": 3.35}, {"member": "W", "r²SCAN": 3.41, "PBEsol": 3.54, "RPBE": 3.25, "optB86b-vdW": 3.38}, {"member": "Re", "r²SCAN": 2.8, "PBEsol": 3.06, "RPBE": 2.66, "optB86b-vdW": 2.85}, {"member": "Os", "r²SCAN": 2.53, "PBEsol": 2.73, "RPBE": 2.43, "optB86b-vdW": 2.59}, {"member": "Ir", "r²SCAN": 2.39, "PBEsol": 2.43, "RPBE": 2.27, "optB86b-vdW": 2.36}, {"member": "Pt", "r²SCAN": 2.84, "PBEsol": 2.79, "RPBE": 2.68, "optB86b-vdW": 2.73}, {"member": "Au", "r²SCAN": 2.91, "PBEsol": 2.93, "RPBE": 2.75, "optB86b-vdW": 2.84}, {"member": "Bi", "note": "Its own record lists a doubt.", "r²SCAN": 2.53, "PBEsol": 2.64, "RPBE": 2.45, "optB86b-vdW": 2.49}], "agreement": {"margin": 0.05, "PBEsol against r²SCAN": {"on_each_member's_sign": {"agree": 40, "disagree": 0}, "on_each_pair's_order": {"agree": 649, "disagree": 26, "too_close_to_tell": 105}, "mean_difference": 0.0515, "mean_absolute_difference_as_percent_of_the_mean_size": 3.2, "mean_absolute_difference_in_changes_between_members_as_percent_of_their_mean_size": 29.5}, "RPBE against r²SCAN": {"on_each_member's_sign": {"agree": 40, "disagree": 0}, "on_each_pair's_order": {"agree": 680, "disagree": 5, "too_close_to_tell": 95}, "mean_difference": -0.135, "mean_absolute_difference_as_percent_of_the_mean_size": 4.9, "mean_absolute_difference_in_changes_between_members_as_percent_of_their_mean_size": 14.8}, "optB86b-vdW against r²SCAN": {"on_each_member's_sign": {"agree": 40, "disagree": 0}, "on_each_pair's_order": {"agree": 670, "disagree": 15, "too_close_to_tell": 95}, "mean_difference": -0.0607, "mean_absolute_difference_as_percent_of_the_mean_size": 2.8, "mean_absolute_difference_in_changes_between_members_as_percent_of_their_mean_size": 21.2}}}, {"quantity": "the binding energy of the lowest pair of the guest and a vacancy, positive where they attract, in eV", "methods_and_checks": ["Calculated in the DFT code at 0 K, at r²SCAN's structures, which began from a learned potential's search. The other methods are single points. In compounds, activation energies were on average 51% off the measured ones, and 9 of 10 were too high. That misses our mark for the values."], "members": [{"member": "Li", "r²SCAN": 0.31, "PBEsol": 0.32, "RPBE": 0.3, "optB86b-vdW": 0.31}, {"member": "Be", "r²SCAN": 0.32, "PBEsol": 0.3, "RPBE": 0.26, "optB86b-vdW": 0.3}, {"member": "Na", "r²SCAN": 0.39, "PBEsol": 0.41, "RPBE": 0.4, "optB86b-vdW": 0.39}, {"member": "Mg", "r²SCAN": 0.06, "PBEsol": 0.1, "RPBE": 0.07, "optB86b-vdW": 0.08}, {"member": "Al", "r²SCAN": 0.07, "PBEsol": 0.08, "RPBE": 0.07, "optB86b-vdW": 0.1}, {"member": "Si", "r²SCAN": 0.95, "PBEsol": 0.77, "RPBE": 0.83, "optB86b-vdW": 0.86}, {"member": "K", "r²SCAN": 1.66, "PBEsol": 1.59, "RPBE": 1.55, "optB86b-vdW": 1.58}, {"member": "Ca", "r²SCAN": 0.32, "PBEsol": 0.34, "RPBE": 0.33, "optB86b-vdW": 0.32}, {"member": "Sc", "r²SCAN": -0.03, "PBEsol": -0.03, "RPBE": -0.03, "optB86b-vdW": -0.03}, {"member": "Ti", "r²SCAN": -0.01, "PBEsol": -0.01, "RPBE": -0.02, "optB86b-vdW": -0.01}, {"member": "V", "r²SCAN": 0.14, "PBEsol": 0.14, "RPBE": 0.13, "optB86b-vdW": 0.13}, {"member": "Cr", "r²SCAN": 0.25, "PBEsol": 0.31, "RPBE": 0.27, "optB86b-vdW": 0.29}, {"member": "Mn", "r²SCAN": 0.15, "PBEsol": 0.31, "RPBE": 0.22, "optB86b-vdW": 0.28}, {"member": "Co", "note": "Its own record lists a doubt.", "r²SCAN": 0.32, "PBEsol": 0.5, "RPBE": 0.43, "optB86b-vdW": 0.47}, {"member": "Ni", "r²SCAN": 0.41, "PBEsol": 0.4, "RPBE": 0.38, "optB86b-vdW": 0.39}, {"member": "Cu", "r²SCAN": 0.15, "PBEsol": 0.19, "RPBE": 0.15, "optB86b-vdW": 0.17}, {"member": "Zn", "r²SCAN": 0.14, "PBEsol": 0.16, "RPBE": 0.15, "optB86b-vdW": 0.17}, {"member": "Ga", "r²SCAN": 0.47, "PBEsol": 0.37, "RPBE": 0.43, "optB86b-vdW": 0.43}, {"member": "Ge", "r²SCAN": 0.9, "PBEsol": 0.75, "RPBE": 0.78, "optB86b-vdW": 0.79}, {"member": "Y", "r²SCAN": 0.12, "PBEsol": 0.16, "RPBE": 0.13, "optB86b-vdW": 0.14}, {"member": "Zr", "r²SCAN": 0.01, "PBEsol": 0.01, "RPBE": 0.02, "optB86b-vdW": 0.02}, {"member": "Mo", "note": "Its own record lists a doubt.", "r²SCAN": 0.19, "PBEsol": 0.18, "RPBE": 0.18, "optB86b-vdW": 0.18}, {"member": "Ru", "note": "Its own record lists a doubt.", "r²SCAN": 0.53, "PBEsol": 0.53, "RPBE": 0.52, "optB86b-vdW": 0.51}, {"member": "Rh", "r²SCAN": 0.49, "PBEsol": 0.52, "RPBE": 0.47, "optB86b-vdW": 0.49}, {"member": "Pd", "r²SCAN": 0.23, "PBEsol": 0.29, "RPBE": 0.25, "optB86b-vdW": 0.27}, {"member": "Ag", "r²SCAN": 0.33, "PBEsol": 0.33, "RPBE": 0.34, "optB86b-vdW": 0.35}, {"member": "Cd", "r²SCAN": 0.34, "PBEsol": 0.36, "RPBE": 0.36, "optB86b-vdW": 0.38}, {"member": "In", "note": "Its own record lists a doubt.", "r²SCAN": 0.76, "PBEsol": 0.85, "RPBE": 0.72, "optB86b-vdW": 0.86}, {"member": "Sn", "note": "Its own record lists a doubt.", "r²SCAN": 0.65, "PBEsol": 0.64, "RPBE": 0.64, "optB86b-vdW": 0.71}, {"member": "Sb", "note": "Its own record lists a doubt.", "r²SCAN": 1.92, "PBEsol": 1.79, "RPBE": 1.67, "optB86b-vdW": 1.85}, {"member": "La", "r²SCAN": 1.17, "PBEsol": 1.18, "RPBE": 0.96, "optB86b-vdW": 1.16}, {"member": "Hf", "r²SCAN": 0.01, "PBEsol": 0.01, "RPBE": 0.01, "optB86b-vdW": 0.01}, {"member": "Ta", "r²SCAN": 0.03, "PBEsol": 0.03, "RPBE": 0.03, "optB86b-vdW": 0.03}, {"member": "W", "r²SCAN": 0.21, "PBEsol": 0.22, "RPBE": 0.21, "optB86b-vdW": 0.21}, {"member": "Re", "r²SCAN": 0.36, "PBEsol": 0.34, "RPBE": 0.34, "optB86b-vdW": 0.34}, {"member": "Os", "r²SCAN": 0.53, "PBEsol": 0.52, "RPBE": 0.51, "optB86b-vdW": 0.51}, {"member": "Ir", "r²SCAN": 0.54, "PBEsol": 0.58, "RPBE": 0.5, "optB86b-vdW": 0.54}, {"member": "Pt", "r²SCAN": 0.28, "PBEsol": 0.26, "RPBE": 0.27, "optB86b-vdW": 0.29}, {"member": "Au", "r²SCAN": 0.59, "PBEsol": 0.55, "RPBE": 0.57, "optB86b-vdW": 0.59}, {"member": "Bi", "note": "Its own record lists a doubt.", "r²SCAN": 1.73, "PBEsol": 1.67, "RPBE": 1.56, "optB86b-vdW": 1.68}], "agreement": {"margin": 0.05, "PBEsol against r²SCAN": {"on_each_member's_sign": {"agree": 35, "disagree": 0, "too_close_to_tell": 5}, "on_each_pair's_order": {"agree": 660, "disagree": 6, "too_close_to_tell": 114}, "mean_difference": 0.00075, "mean_absolute_difference_as_percent_of_the_mean_size": 9.4, "mean_absolute_difference_in_changes_between_members_as_percent_of_their_mean_size": 14.7}, "RPBE against r²SCAN": {"on_each_member's_sign": {"agree": 35, "disagree": 0, "too_close_to_tell": 5}, "on_each_pair's_order": {"agree": 682, "disagree": 0, "too_close_to_tell": 98}, "mean_difference": -0.0257, "mean_absolute_difference_as_percent_of_the_mean_size": 9.1, "mean_absolute_difference_in_changes_between_members_as_percent_of_their_mean_size": 14.0}, "optB86b-vdW against r²SCAN": {"on_each_member's_sign": {"agree": 35, "disagree": 0, "too_close_to_tell": 5}, "on_each_pair's_order": {"agree": 671, "disagree": 4, "too_close_to_tell": 105}, "mean_difference": 0.00375, "mean_absolute_difference_as_percent_of_the_mean_size": 7.1, "mean_absolute_difference_in_changes_between_members_as_percent_of_their_mean_size": 11.2}}}]}